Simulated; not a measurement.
{"material": "amorphous Si₀.₈Zr₀.₂O₂ on monolayer WS₂", "family": "amorphous insulators on monolayer channels", "design": {"channel": "WS2", "host": "Si", "guest": "Zr", "share": 0.2, "nitrogen": 0}, "what": "one periodic stack of amorphous Si₀.₈Zr₀.₂O₂ and monolayer WS₂, with two interfaces", "formula": "W12Zr8H8O84S24Si32", "method": "A stack is periodic, with one perfect trigonal prismatic sheet of 12 formula units between the two faces of a film of the insulator. The film was melted and quenched alone by the learned potential PET-MAD, with every mass set to 25 u, and four hydrogens on each face, which extra anions balance (two H₂O in an oxide). Restraints kept it within 21 Å, the anions apart, and each hydrogen on an anion near its face. That potential, with D3's dispersion, laid the sheet on the film and set the stack's height. Then r²SCAN+rVV10 relaxed its atoms for up to about eight steps at Γ, and r²SCAN at one other k-point lined up the sheet and the film's middle by the potentials at their atoms. The insulator's edges are medians over 6 cells of the glass alone, which PET-MAD quenched and r²SCAN relaxed. They are from PBE0 with 1/ε∞ of exact exchange, in one snapshot of PET-MAD's zero-point and 300 K vibrations. The sheet is cut from the 2H crystal, as r²SCAN+rVV10 relaxes that. Its edges are the free sheet's in HSE06, each moved as spin–orbit coupling moves r²SCAN's. The code is our DFT code, but for the crystal, the spin–orbit shifts and the glass's ε∞, which are VASP's.", "check_against_measurements": {"summary": "This method failed its check, against 20 barriers for holes by photoemission on MoS₂ and WS₂ of one or more layers. A change of insulator was 1.31 eV off (root mean square), where 0.5 was allowed and predicting no change gives 1.28. The values were 1.0 eV off, and the worst, one each of TiO₂ and ZnO, 2.5 eV. Three changes of channel on silica were 0.95 eV off, against 0.57. Six conduction edges by internal photoemission were from 0.4 eV too low to 1.4 eV too high. These figures are from before hydrogen was tethered to the anions in the melt. The channel's gap, which the barrier for electrons subtracts, is unchecked, as are the density, the permittivity and the bonds.", "properties": {}}, "caveats": ["The barriers rest on the dipoles of the film's faces, which the potential and the assumed amount of hydrogen set, and the standard errors leave that out. The potential feels no long-range field, and nothing keeps a film unpolarised. So a stack's barriers are for the film's middle, between faces whose own can differ by 2 eV. An insulator that is grown on a sheet may meet it quite differently, and its screening of the sheet's gap isn't included.", "A stack has a gap if r²SCAN gives it over 0.3 eV at its one k-point. The others are averaged in, and the mean is unsound if they are the majority.", "By our own rule, a cell is partly crystallised if its cations' strongest Bragg peak is over half a perfect crystal's. Glassy ones have 0.15 to 0.4 of it, and some lie between.", "The hybrid's gaps of these glasses can miss those of real films by about 2 eV either way. Silica's is 9.9 eV against a measured 8.9 (Afanas'ev and Stesmans, 2000).", "The quick quench leaves defects in some films, such as molecules of water, or silicon with under four anions."], "against_photoemission": "This very pair wasn't compared. In the check's SiO₂ on monolayer WS₂, the barrier for holes is 0.97 eV above one group's measured value. In the check's SiO₂ on multilayer WS₂, the insulator's conduction edge over the channel's valence edge is 0.59 eV above one group's measured value, and the barrier for holes is 0.85 eV above one group's measured value. This design may miss by another amount.", "this_stack": {"electron_barrier_ev": 2.364, "hole_barrier_ev": 4.527, "r2scan_gap_at_one_k_point_ev": 2.499}, "mean_of_all_stacks": {"electron_barrier_ev": 2.551, "hole_barrier_ev": 4.341, "percent_with_a_gap": 100.0}, "partly_crystallised": false, "strongest_bragg_peak_of_the_cations": 0.216, "closest_pair_across_without_hydrogen": {"atoms": "S–O", "angstrom": 3.02}, "hydrogens_on_no_anion": 0, "quench_ps": 13.8, "structure_from_learned_potential": {"lattice_angstrom": [[10.97, 0.0, 0.0], [-5.485, 9.5, 0.0], [0.0, 0.0, 28.044]], "sites_fractional": [["W", 0.1686, 0.6802, 0.0472], ["S", 0.8346, 0.3457, 0.9915], ["S", 0.8347, 0.3458, 0.1029], ["W", 0.3353, 0.013, 0.0467], ["S", 0.0019, 0.6794, 0.9915], ["S", 0.0025, 0.681, 0.1027], ["W", 0.1676, 0.1804, 0.0465], ["S", 0.835, 0.846, 0.9915], ["S", 0.8354, 0.8462, 0.1029], ["W", 0.3351, 0.5124, 0.0472], ["S", 0.0007, 0.1799, 0.991], ["S", 0.0017, 0.1799, 0.1027], ["W", 0.5013, 0.8456, 0.0471], ["S", 0.1685, 0.5129, 0.9917], ["S", 0.1683, 0.5132, 0.1028], ["W", 0.501, 0.3455, 0.0473], ["S", 0.1684, 0.0128, 0.9909], ["S", 0.1678, 0.0145, 0.1012], ["W", 0.6686, 0.68, 0.0472], ["S", 0.3354, 0.3468, 0.9915], ["S", 0.3343, 0.3458, 0.1027], ["W", 0.8356, 0.0127, 0.0472], ["S", 0.5015, 0.6788, 0.9916], ["S", 0.5016, 0.6796, 0.1028], ["W", 0.668, 0.1795, 0.0472], ["S", 0.3354, 0.8461, 0.9913], ["S", 0.3353, 0.847, 0.1025], ["W", 0.8356, 0.5127, 0.0473], ["S", 0.5019, 0.1802, 0.9915], ["S", 0.5007, 0.1787, 0.1028], ["W", 0.0011, 0.8461, 0.0468], ["S", 0.6689, 0.5129, 0.9921], ["S", 0.6682, 0.513, 0.1028], ["W", 0.0011, 0.3456, 0.0472], ["S", 0.6691, 0.0123, 0.9922], ["S", 0.6677, 0.0127, 0.1028], ["Si", 0.2857, 0.5408, 0.3353], ["O", 0.0895, 0.1929, 0.6952], ["O", 0.9489, 0.6543, 0.6635], ["O", 0.2818, 0.3591, 0.8209], ["Si", 0.2444, 0.5654, 0.7057], ["O", 0.6398, 0.9751, 0.7216], ["Zr", 0.7759, 0.8543, 0.8331], ["O", 0.0586, 0.9014, 0.3737], ["O", 0.393, 0.8894, 0.2451], ["Si", 0.6529, 0.0954, 0.7577], ["O", 0.1158, 0.7371, 0.2547], ["Zr", 0.6224, 0.7725, 0.7166], ["O", 0.2239, 0.4858, 0.5611], ["O", 0.0028, 0.1065, 0.3695], ["O", 0.5329, 0.893, 0.6096], ["Zr", 0.2683, 0.2017, 0.7191], ["O", 0.1599, 0.6511, 0.7113], ["O", 0.5801, 0.1503, 0.643], ["O", 0.8013, 0.4485, 0.5034], ["O", 0.6316, 0.7474, 0.5837], ["Si", 0.2477, 0.8949, 0.2441], ["Si", 0.3531, 0.113, 0.3228], ["O", 0.2478, 0.5853, 0.8339], ["O", 0.9494, 0.8499, 0.8181], ["O", 0.0358, 0.2486, 0.6006], ["O", 0.223, 0.508, 0.3891], ["O", 0.1497, 0.0909, 0.4435], ["O", 0.1784, 0.5652, 0.477], ["O", 0.6578, 0.4993, 0.8087], ["Si", 0.3845, 0.9129, 0.3938], ["Si", 0.1866, 0.5938, 0.5342], ["Si", 0.876, 0.2045, 0.8262], ["O", 0.8868, 0.9365, 0.7414], ["O", 0.9557, 0.6847, 0.4293], ["O", 0.2205, 0.7964, 0.3979], ["O", 0.762, 0.2416, 0.8499], ["O", 0.2011, 0.4018, 0.3021], ["O", 0.7609, 0.9182, 0.6555], ["O", 0.2477, 0.0065, 0.2822], ["O", 0.429, 0.9838, 0.4454], ["O", 0.3305, 0.1208, 0.6683], ["O", 0.4531, 0.6061, 0.3324], ["O", 0.1616, 0.0605, 0.7671], ["Si", 0.9389, 0.1722, 0.5538], ["O", 0.0318, 0.336, 0.8264], ["Zr", 0.6773, 0.4281, 0.7473], ["O", 0.3528, 0.9767, 0.5953], ["O", 0.7408, 0.332, 0.4161], ["Zr", 0.4673, 0.3693, 0.8325], ["O", 0.5211, 0.4896, 0.5483], ["Si", 0.399, 0.3354, 0.5658], ["O", 0.7942, 0.3585, 0.5934], ["O", 0.7486, 0.5991, 0.6026], ["O", 0.2626, 0.1584, 0.3567], ["Si", 0.5626, 0.0724, 0.479], ["O", 0.0054, 0.4637, 0.2785], ["O", 0.712, 0.4127, 0.6692], ["O", 0.4697, 0.252, 0.5885], ["O", 0.9444, 0.1932, 0.2877], ["Si", 0.6848, 0.9031, 0.6039], ["Si", 0.0129, 0.9125, 0.7659], ["O", 0.565, 0.0268, 0.8065], ["O", 0.7137, 0.1079, 0.4549], ["O", 0.7982, 0.0318, 0.571], ["O", 0.7089, 0.7619, 0.41], ["O", 0.8515, 0.0586, 0.8481], ["Si", 0.1185, 0.0656, 0.3863], ["Si", 0.0156, 0.6578, 0.7167], ["O", 0.1917, 0.4763, 0.656], ["Si", 0.5894, 0.1319, 0.8522], ["O", 0.8013, 0.1655, 0.3658], ["Si", 0.8822, 0.4136, 0.545], ["O", 0.0103, 0.6516, 0.3403], ["Si", 0.1702, 0.2023, 0.4854], ["O", 0.5424, 0.0376, 0.9003], ["O", 0.4825, 0.2513, 0.2991], ["O", 0.024, 0.133, 0.5155], ["O", 0.0313, 0.5569, 0.5527], ["O", 0.624, 0.4693, 0.4476], ["O", 0.3106, 0.35, 0.6105], ["O", 0.4985, 0.209, 0.8486], ["O", 0.0833, 0.3345, 0.2142], ["O", 0.1998, 0.4529, 0.7495], ["O", 0.7677, 0.7062, 0.5178], ["Si", 0.193, 0.4344, 0.8079], ["O", 0.8365, 0.2408, 0.6703], ["Si", 0.4273, 0.8983, 0.5702], ["O", 0.6335, 0.226, 0.744], ["Si", 0.4281, 0.1231, 0.6252], ["Si", 0.0589, 0.3493, 0.2704], ["Zr", 0.7765, 0.6661, 0.451], ["O", 0.8915, 0.5307, 0.7465], ["O", 0.9769, 0.336, 0.4308], ["O", 0.5356, 0.9885, 0.5278], ["Si", 0.6654, 0.6325, 0.5622], ["O", 0.6985, 0.6222, 0.6978], ["Si", 0.6769, 0.3641, 0.4637], ["O", 0.4498, 0.3399, 0.7503], ["Si", 0.7812, 0.5839, 0.6567], ["Si", 0.7349, 0.2865, 0.6447], ["O", 0.2976, 0.2419, 0.5224], ["Si", 0.0909, 0.6261, 0.2966], ["Si", 0.8134, 0.2347, 0.4172], ["O", 0.2286, 0.9423, 0.1913], ["O", 0.8294, 0.168, 0.7684], ["O", 0.4128, 0.0298, 0.3539], ["O", 0.4835, 0.8481, 0.382], ["Si", 0.1443, 0.4407, 0.4387], ["O", 0.6241, 0.7583, 0.7843], ["Zr", 0.6081, 0.7871, 0.3581], ["O", 0.7634, 0.9399, 0.3211], ["O", 0.4159, 0.6638, 0.7045], ["O", 0.9051, 0.2845, 0.5281], ["O", 0.2073, 0.3476, 0.4597], ["Si", 0.8798, 0.0987, 0.335], ["O", 0.564, 0.2191, 0.4886], ["O", 0.4992, 0.4694, 0.8953], ["O", 0.6825, 0.7577, 0.8911], ["Zr", 0.8873, 0.1018, 0.6991], ["O", 0.2475, 0.6567, 0.3128], ["O", 0.0523, 0.8087, 0.7379], ["O", 0.3051, 0.7512, 0.5485], ["Si", 0.0619, 0.7583, 0.3858], ["Si", 0.1878, 0.3912, 0.6091], ["H", 0.1192, 0.4164, 0.1942], ["H", 0.5753, 0.2675, 0.3059], ["H", 0.2056, 0.0158, 0.1895], ["H", 0.3877, 0.8178, 0.2664], ["H", 0.61, 0.6583, 0.8946], ["H", 0.5949, 0.9923, 0.9091], ["H", 0.343, 0.6576, 0.8276], ["H", 0.5616, 0.4655, 0.9187]]}, "structure_after_r2scan": {"lattice_angstrom": [[10.97, 0.0, 0.0], [-5.485, 9.5, 0.0], [0.0, 0.0, 28.044]], "sites_fractional": [["W", 0.1652, 0.6793, 0.0495], ["S", 0.8315, 0.3451, 0.9933], ["S", 0.8316, 0.3457, 0.1055], ["W", 0.3321, 0.0123, 0.0494], ["S", 0.9987, 0.6788, 0.9933], ["S", 0.9983, 0.6788, 0.1054], ["W", 0.1646, 0.1792, 0.0492], ["S", 0.832, 0.8458, 0.9935], ["S", 0.8318, 0.845, 0.1056], ["W", 0.3319, 0.5122, 0.0497], ["S", 0.9979, 0.1787, 0.9933], ["S", 0.9986, 0.1789, 0.1055], ["W", 0.498, 0.845, 0.0497], ["S", 0.1652, 0.5121, 0.9936], ["S", 0.1648, 0.5121, 0.1055], ["W", 0.498, 0.345, 0.0497], ["S", 0.165, 0.0121, 0.9933], ["S", 0.1642, 0.0125, 0.1046], ["W", 0.6651, 0.6793, 0.0494], ["S", 0.3314, 0.3457, 0.9937], ["S", 0.3312, 0.345, 0.1056], ["W", 0.8326, 0.012, 0.0498], ["S", 0.4979, 0.6787, 0.9935], ["S", 0.4986, 0.6789, 0.1056], ["W", 0.665, 0.1792, 0.0495], ["S", 0.3319, 0.8455, 0.9934], ["S", 0.3317, 0.8456, 0.1054], ["W", 0.8321, 0.5121, 0.0493], ["S", 0.4985, 0.1794, 0.9935], ["S", 0.4983, 0.1786, 0.1055], ["W", 0.9979, 0.845, 0.0493], ["S", 0.6646, 0.512, 0.9935], ["S", 0.6654, 0.5123, 0.1052], ["W", 0.9979, 0.3451, 0.0495], ["S", 0.6664, 0.0117, 0.9945], ["S", 0.6651, 0.0123, 0.1056], ["Si", 0.2798, 0.5422, 0.3361], ["O", 0.0926, 0.1989, 0.6979], ["O", 0.9535, 0.6492, 0.6598], ["O", 0.2775, 0.326, 0.8042], ["Si", 0.2522, 0.5702, 0.7026], ["O", 0.6468, 0.9726, 0.7198], ["Zr", 0.775, 0.8449, 0.8319], ["O", 0.0525, 0.9094, 0.3714], ["O", 0.4217, 0.8962, 0.2494], ["Si", 0.661, 0.0918, 0.7566], ["O", 0.1411, 0.755, 0.2502], ["Zr", 0.6306, 0.7702, 0.7146], ["O", 0.2133, 0.489, 0.5602], ["O", 0.0012, 0.1161, 0.3683], ["O", 0.5275, 0.8851, 0.6087], ["Zr", 0.2694, 0.2133, 0.7269], ["O", 0.173, 0.6608, 0.7078], ["O", 0.5729, 0.1491, 0.6451], ["O", 0.7831, 0.4301, 0.5018], ["O", 0.6314, 0.7462, 0.5787], ["Si", 0.2821, 0.9116, 0.2472], ["Si", 0.3664, 0.127, 0.3299], ["O", 0.2774, 0.5613, 0.8361], ["O", 0.9419, 0.8336, 0.8131], ["O", 0.0357, 0.2447, 0.6002], ["O", 0.2157, 0.5123, 0.3897], ["O", 0.1472, 0.0959, 0.4416], ["O", 0.1696, 0.5691, 0.4767], ["O", 0.6702, 0.4941, 0.8104], ["Si", 0.3839, 0.9177, 0.3967], ["Si", 0.1767, 0.5982, 0.5339], ["Si", 0.8857, 0.1987, 0.8238], ["O", 0.8865, 0.9312, 0.7369], ["O", 0.9477, 0.6842, 0.4229], ["O", 0.2178, 0.8079, 0.3947], ["O", 0.7733, 0.238, 0.8475], ["O", 0.1919, 0.4026, 0.3035], ["O", 0.7601, 0.9132, 0.6522], ["O", 0.2753, 0.0026, 0.2919], ["O", 0.4248, 0.9483, 0.4521], ["O", 0.3301, 0.1369, 0.6726], ["O", 0.4477, 0.6044, 0.3342], ["O", 0.1575, 0.0532, 0.7676], ["Si", 0.9369, 0.1707, 0.5532], ["O", 0.0429, 0.3293, 0.8237], ["Zr", 0.6918, 0.4272, 0.7482], ["O", 0.3396, 0.9671, 0.6047], ["O", 0.7325, 0.3299, 0.4133], ["Zr", 0.4751, 0.3623, 0.8294], ["O", 0.5251, 0.4831, 0.5464], ["Si", 0.3971, 0.3318, 0.5642], ["O", 0.7827, 0.3497, 0.5915], ["O", 0.7474, 0.5982, 0.6022], ["O", 0.2596, 0.169, 0.3551], ["Si", 0.5502, 0.0719, 0.4819], ["O", 0.0096, 0.4775, 0.274], ["O", 0.7157, 0.412, 0.669], ["O", 0.4567, 0.2398, 0.5881], ["O", 0.9292, 0.2054, 0.2905], ["Si", 0.6806, 0.8987, 0.6014], ["Si", 0.0102, 0.9057, 0.7623], ["O", 0.5754, 0.0224, 0.8056], ["O", 0.7068, 0.1159, 0.4604], ["O", 0.7924, 0.0317, 0.5692], ["O", 0.6986, 0.7705, 0.4112], ["O", 0.86, 0.052, 0.8453], ["Si", 0.1158, 0.0737, 0.3844], ["Si", 0.0248, 0.66, 0.7127], ["O", 0.191, 0.4763, 0.6544], ["Si", 0.6008, 0.1289, 0.8509], ["O", 0.7842, 0.1475, 0.3703], ["Si", 0.8729, 0.4085, 0.5435], ["O", 0.0145, 0.6684, 0.3337], ["Si", 0.1661, 0.2041, 0.4843], ["O", 0.552, 0.0381, 0.8994], ["O", 0.4934, 0.2662, 0.3059], ["O", 0.0198, 0.1292, 0.5146], ["O", 0.0181, 0.5575, 0.5508], ["O", 0.6211, 0.4743, 0.4439], ["O", 0.3119, 0.3571, 0.6071], ["O", 0.5104, 0.2071, 0.8461], ["O", 0.0786, 0.3275, 0.2158], ["O", 0.2066, 0.4606, 0.747], ["O", 0.7714, 0.6988, 0.5158], ["Si", 0.2024, 0.421, 0.8035], ["O", 0.8339, 0.2353, 0.6674], ["Si", 0.4172, 0.9004, 0.5739], ["O", 0.6456, 0.225, 0.7438], ["Si", 0.4187, 0.1225, 0.6296], ["Si", 0.0528, 0.3542, 0.2704], ["Zr", 0.7728, 0.6707, 0.4475], ["O", 0.9056, 0.5335, 0.744], ["O", 0.9683, 0.3367, 0.4303], ["O", 0.5249, 0.0131, 0.5352], ["Si", 0.6669, 0.629, 0.5601], ["O", 0.7091, 0.6257, 0.6973], ["Si", 0.6631, 0.3602, 0.4598], ["O", 0.4719, 0.3438, 0.7495], ["Si", 0.7854, 0.5825, 0.6556], ["Si", 0.7299, 0.2817, 0.6439], ["O", 0.2948, 0.2426, 0.5204], ["Si", 0.0994, 0.6394, 0.2921], ["Si", 0.8034, 0.2319, 0.4191], ["O", 0.2902, 0.9899, 0.1978], ["O", 0.838, 0.1637, 0.7661], ["O", 0.4259, 0.0642, 0.3702], ["O", 0.478, 0.8571, 0.3746], ["Si", 0.1354, 0.443, 0.439], ["O", 0.6245, 0.7509, 0.7826], ["Zr", 0.6033, 0.791, 0.3563], ["O", 0.7648, 0.94, 0.3194], ["O", 0.4237, 0.6626, 0.7005], ["O", 0.9096, 0.2877, 0.5281], ["O", 0.1988, 0.3505, 0.4604], ["Si", 0.872, 0.1002, 0.3355], ["O", 0.5365, 0.2131, 0.4798], ["O", 0.4803, 0.462, 0.8893], ["O", 0.6818, 0.7464, 0.8892], ["Zr", 0.8907, 0.1004, 0.696], ["O", 0.2486, 0.6609, 0.3124], ["O", 0.0563, 0.8106, 0.7322], ["O", 0.2962, 0.7565, 0.5488], ["Si", 0.0592, 0.767, 0.381], ["Si", 0.1856, 0.3923, 0.6071], ["H", 0.1118, 0.4026, 0.1928], ["H", 0.587, 0.2808, 0.3082], ["H", 0.2375, 0.0379, 0.1949], ["H", 0.405, 0.8147, 0.2676], ["H", 0.6056, 0.6482, 0.892], ["H", 0.6004, 0.9897, 0.9097], ["H", 0.3687, 0.6373, 0.8272], ["H", 0.5137, 0.4507, 0.9197]]}, "definitions": "The barrier for holes is the channel's valence edge less the insulator's, and that for electrons is the insulator's conduction edge less the channel's. By our own rule, the glass's valence edge passes over one filled level for every 20 anions, which in oxides usually puts it 0.2 to 0.7 eV under the highest, and with nitrogen can put it further. Its conduction edge passes over up to as many empty levels that are spread over fewer than ten atoms.", "run_times": ["r²SCAN and HSE06 on the channel in our DFT code, 2 runs (3 to 12 atoms): 22 to 28 s each on 16 vCPUs (AMD EPYC, Intel Xeon).", "melt, quench and vibrations of the glass with PET-MAD, 6 runs (105 atoms): 2,096 to 2,919 s each on 4 vCPUs (AMD EPYC).", "r²SCAN relaxation of the glass in our DFT code, 6 runs (105 atoms): 147 to 298 s each on 16 vCPUs (AMD EPYC, Intel Xeon).", "levels of the glass in our DFT code, once with HSE06 and twice with dielectric-dependent PBE0, 6 runs (105 atoms): 172 to 448 s each on 16 vCPUs (AMD EPYC, Intel Xeon).", "melt and quench of the film with PET-MAD, 16 runs (132 atoms): 1,744 to 2,681 s each on 4 vCPUs (AMD EPYC).", "relaxation of the sheet on the film with PET-MAD and D3, 16 runs (168 atoms): 298 to 774 s each on 4 vCPUs (AMD EPYC, Intel Xeon).", "r²SCAN+rVV10 relaxation of the stack in our DFT code, 16 runs (168 atoms): 59 to 331 s each on 16 vCPUs (AMD EPYC, Intel Xeon)."]}